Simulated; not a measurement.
{"formula": "SmRu2", "space_group": "P6_3/mmc", "property": "shifts of the vibrations at Γ with pressure", "method": {"name": "harmonic modes at Γ, from force constants by displacements in r²SCAN, in cells with 2% less and more volume, with the shape and atoms relaxed, in the same magnetic order", "program": "Our DFT code, with our own scripts for the modes and their slopes", "known_error": "In our only test on a metal, Sb, the slope was nearly twice the measured one, while in 14 insulators without moments, half of 62 measured slopes, all under 10 cm⁻¹ per GPa, were met within 0.4."}, "notes": ["A Grüneisen parameter is −d ln ν/d ln V, and a slope is that times the frequency over the bulk modulus, both at zero pressure and 0 K.", "Under 50 cm⁻¹ neither a Grüneisen parameter nor a slope counts as a value, since a small error in the forces can change them much.", "In our tests, two codes' Grüneisen parameters differed by up to 0.15 for lines above 170 cm⁻¹, and mostly by up to 0.4 for those from 90 to 150, and none under 90 was compared. For a line near 90 cm⁻¹ that pressure softens fast, they were −5.9 and −4.4.", "In our tests on 20 non-magnetic metals in r²SCAN, 1.5 times the k-points along each axis changed the highest line's Grüneisen parameter by 3% or less in 18, and by 10 and 14% in the other two.", "The k-points can move a metal's low modes far: in our tests a denser mesh raised one by half in one metal, and made a large imaginary one real in another.", "Our tests of these vibrations against measurement had no crystal with a partly filled 4f shell in the core.", "The remaining notes are on the crystal's structure and ground state.", "Sm is calculated as trivalent, with its 4f electrons held in the core, so their moment and levels are left out. Its PAW file is pslibrary's, regenerated with an added f projector that was set by agreement with VASP."], "caution": "Some of these results are doubtful; see the notes after them.", "values": {"highest_mode_slope_cm-1_per_GPa": 4.5, "highest_mode_gruneisen_parameter": 3.04, "least_gruneisen_parameter_of_modes_from_50_cm-1": null, "modes": [{"frequency_cm-1": 6, "symmetry": "E1u", "allowed_in": "infrared", "gruneisen_parameter": null, "slope_cm-1_per_GPa": null, "kinetic_energy_and_motion": "Ru 90%"}, {"frequency_cm-1": 49, "symmetry": "E2u", "allowed_in": "neither Raman nor infrared", "gruneisen_parameter": null, "slope_cm-1_per_GPa": null, "kinetic_energy_and_motion": "Sm 70%, Ru 30%"}, {"frequency_cm-1": 64, "symmetry": "E2g", "allowed_in": "Raman", "gruneisen_parameter": null, "slope_cm-1_per_GPa": null, "kinetic_energy_and_motion": "Ru 100%"}, {"frequency_cm-1": 82, "symmetry": "E2g", "allowed_in": "Raman", "gruneisen_parameter": -1.2, "slope_cm-1_per_GPa": -0.7, "kinetic_energy_and_motion": "Ru 56%, Sm 44%"}, {"frequency_cm-1": 96, "symmetry": "E1u", "allowed_in": "infrared", "gruneisen_parameter": -0.6, "slope_cm-1_per_GPa": -0.4, "kinetic_energy_and_motion": "Ru 88%"}, {"frequency_cm-1": 103, "symmetry": "B1g", "allowed_in": "neither Raman nor infrared", "gruneisen_parameter": 1.5, "slope_cm-1_per_GPa": 1.0, "kinetic_energy_and_motion": "Sm 100%"}, {"frequency_cm-1": 116, "symmetry": "A2u", "allowed_in": "infrared", "gruneisen_parameter": 1.4, "slope_cm-1_per_GPa": 1.1, "kinetic_energy_and_motion": "Sm 53%, Ru 47%"}, {"frequency_cm-1": 118, "symmetry": "B1u", "allowed_in": "neither Raman nor infrared", "gruneisen_parameter": -2.3, "slope_cm-1_per_GPa": -1.8, "kinetic_energy_and_motion": "Ru 100%"}, {"frequency_cm-1": 123, "symmetry": "A1g", "allowed_in": "Raman", "gruneisen_parameter": null, "slope_cm-1_per_GPa": null, "kinetic_energy_and_motion": "Sm 98%"}, {"frequency_cm-1": 128, "symmetry": "E1g", "allowed_in": "Raman", "gruneisen_parameter": 0.8, "slope_cm-1_per_GPa": 0.7, "kinetic_energy_and_motion": "Sm 100%"}, {"frequency_cm-1": 130, "symmetry": "A2g", "allowed_in": "neither Raman nor infrared", "gruneisen_parameter": -1.6, "slope_cm-1_per_GPa": -1.4, "kinetic_energy_and_motion": "Ru 100%"}, {"frequency_cm-1": 132, "symmetry": "B2u", "allowed_in": "neither Raman nor infrared", "gruneisen_parameter": 1.8, "slope_cm-1_per_GPa": 1.5, "kinetic_energy_and_motion": "Sm 98%"}, {"frequency_cm-1": 133, "symmetry": "E2u", "allowed_in": "neither Raman nor infrared", "gruneisen_parameter": 0.7, "slope_cm-1_per_GPa": 0.6, "kinetic_energy_and_motion": "Ru 82%, Sm 18%"}, {"frequency_cm-1": 143, "symmetry": "E2u", "allowed_in": "neither Raman nor infrared", "gruneisen_parameter": 3.0, "slope_cm-1_per_GPa": 2.8, "kinetic_energy_and_motion": "Ru 87%"}, {"frequency_cm-1": 152, "symmetry": "B1g", "allowed_in": "neither Raman nor infrared", "gruneisen_parameter": 1.9, "slope_cm-1_per_GPa": 1.9, "kinetic_energy_and_motion": "Ru 100%"}, {"frequency_cm-1": 154, "symmetry": "E1g", "allowed_in": "Raman", "gruneisen_parameter": 2.3, "slope_cm-1_per_GPa": 2.3, "kinetic_energy_and_motion": "Ru 100%"}, {"frequency_cm-1": 156, "symmetry": "E1u", "allowed_in": "infrared", "gruneisen_parameter": 1.6, "slope_cm-1_per_GPa": 1.6, "kinetic_energy_and_motion": "Ru 65%, Sm 35%"}, {"frequency_cm-1": 169, "symmetry": "E2g", "allowed_in": "Raman", "gruneisen_parameter": 1.4, "slope_cm-1_per_GPa": 1.5, "kinetic_energy_and_motion": "Sm 56%, Ru 44%"}, {"frequency_cm-1": 170, "symmetry": "B2u", "allowed_in": "neither Raman nor infrared", "gruneisen_parameter": 2.47, "slope_cm-1_per_GPa": 2.7, "kinetic_energy_and_motion": "Ru 99%"}, {"frequency_cm-1": 190, "symmetry": "A2u", "allowed_in": "infrared", "gruneisen_parameter": 2.01, "slope_cm-1_per_GPa": 2.5, "kinetic_energy_and_motion": "Ru 96%"}, {"frequency_cm-1": 224, "symmetry": "A1g", "allowed_in": "Raman", "gruneisen_parameter": 3.33, "slope_cm-1_per_GPa": 4.8, "kinetic_energy_and_motion": "Ru 98%"}, {"frequency_cm-1": 234, "symmetry": "B2u", "allowed_in": "neither Raman nor infrared", "gruneisen_parameter": 3.04, "slope_cm-1_per_GPa": 4.5, "kinetic_energy_and_motion": "Ru 99%"}], "bulk_modulus_GPa": 156, "percent_change_of_axes_for_1_percent_of_volume": {"a": 0.31, "c": 0.39}}, "structure": {"cell": {"a": 5.261, "c": 9.059}, "sites": [["Sm", "4f", "1/3", "2/3", 0.0668], ["Ru", "2a", 0, 0, 0], ["Ru", "6h", 0.8306, 0.6612, 0.25]], "relaxed_in": "r²SCAN", "starting_structure": "a calculated one from the Materials Project"}, "ground_state": {"method": "r²SCAN", "program": "our DFT code", "energy_above_hull_meV_per_atom": 0, "magnetic_order_without_4f_moments": "antiferromagnetic", "kind_of_order_is_decided_in_this_method": false}, "notes_on_the_results": {"notes": ["The moments nearly vanish within this range of volume, which may be part of what moves the lines.", "The lines at 64 and 123 cm⁻¹ move too unevenly on the two sides to have a single slope. Squeezing and stretching give Grüneisen parameters of −2.62 and −0.25 at 64 cm⁻¹; 6.91 and −0.77 at 123 cm⁻¹. Any other figure for such a line is the mean of the two sides', and counts as no value.", "The line at 6 cm⁻¹ would turn imaginary within the range of volume, so its slope holds only close to the relaxed crystal.", "If it's really a metal, free electrons largely hide the infrared lines.", "The lowest frequency is too near zero to tell whether the crystal would distort, since for such a vibration a real one under 20 cm⁻¹ can't be told from an imaginary one.", "In its harmonic spectrum, by frozen waves, a mode at Γ or on the zone's boundary is too soft, beside the calculation's noise, to be sure of its frequency or that it's real.", "The remaining notes are on the crystal's structure and ground state.", "Learned potentials relaxed some other structures of this formula and put them higher, and DFT didn't calculate them, so one may still be lower.", "The magnetic order is undecided, since the lowest states are too close to rank with confidence. DFT often gives a metal weak moments, outside its 4f shells, that the real one lacks, so this one's may not be real. In the real crystal, ordered 4f spins can induce such weak moments, and set their order.", "The ground state leaves out spin–orbit coupling, which is strong on Ru, and can change or remove the moments, and with them the order and any gap."]}, "run_times": {"this_property": ["Our DFT code, r²SCAN relaxation in a fixed cell, 9 runs (12 atoms, 600 k-points, spin-polarised): from 33 s (1 step) to 2.1 min (3 steps) on 16 vCPUs (AMD EPYC), summing to 11 min.", "Our DFT code, r²SCAN finite-difference Γ-point phonons with their ground state, 3 runs (12 atoms, 600 k-points): from 2.4 min to 31 min (spin-polarised) on 16 vCPUs, summing to 50 min.", "Together these used 16 vCPU-hours."]}}